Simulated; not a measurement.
{"material": "amorphous SiO₂/largely crystalline HfO₂ with an oxide layer of 75% Pr and 25% Sr", "family": "dipole layers between amorphous silica and largely crystalline hafnia", "design": {"dopant": "Sr", "codopant": "Pr", "share": 75}, "added_cations_1e14_per_cm2": {"Pr": 5.44, "Sr": 1.81}, "method": "Learned potentials made this structure. NEP89 quenched the two films, and PET-MAD relaxed them, and then, with every mass set to 25 u, melted the middle of the stack at 5000 K, held it at 3200 K for 4.5 ps, cooled it to 1400 K in 9 ps and then to 100 K, and relaxed it. r²SCAN in our DFT code at 500 eV (PAW, Γ point, dipole correction) then relaxed it for up to 12 steps, towards 0.12 eV/Å. Atoms tagged 0 stayed where the potentials put them, and those tagged 2 moved as one body. The undoped stacks' and crystalline oxides' values were calculated beforehand in our DFT code, with the same PAW files. A threshold shift is the vacuum step of a blank, which is the same stack with a layer of HfO₂, less this stack's. The learned potential is poor for open 4f shells, so it melted La in place of Pr, and only the DFT relaxation tells the two apart. There Pr is trivalent, with its 4f electrons held in the core, so their levels are left out of the gap.", "check_against_measurements": "This method missed its check: for six elements, differences between mean shifts were 0.32 V off, where 0.25 was allowed and predicting no change gives 0.44. That supports a large change's direction, and not its size. The other quantities are unchecked. No measured shift was compared for Pr. Measured with Sr alone, in other stacks: the most negative of five caps of unknown dose (Kirsch et al., Applied Physics Letters, 2008), whose shifts were 0.25 to 0.6 V in size (Sivasubramani et al., VLSI Symposium 2007).", "limits": "There is no silicon channel, gate metal or fixed charge, and the layer was put at the interface by hand. The potentials have no explicit long-range electrostatics. PET-MAD's energies favour large dipoles more than r²SCAN's do, so it probably exaggerates differences between layers. The slab's free faces can set its gap. The melt's height is fixed by an assumed volume for each oxide, which the added thickness mostly repeats.", "note": "This is one small glass. Its step scatters from glass to glass by 0.6 to 1.2 V, depending on the layer, so only the mean of many is a prediction. A state's shares are as our DFT code divides it among the atoms, and another division would give other shares.", "caution": "Some of these results are doubtful; see the notes after them.", "zero_of_the_shifts": "The blank only adds HfO₂ to HfO₂, which should shift nothing, yet its vacuum step lies 0.26 ± 0.05 V from that of the stack with no layer, for an unknown cause. So the zero of these shifts is unsure by about that much, and those from the blank were mostly more negative than the measured ones.", "threshold_shift_of_all_cells_V": {"mean": -0.801, "standard_error": 0.067, "cells": 128, "mean_from_the_stack_with_no_layer": -0.536}, "r2SCAN": {"vacuum_step_hafnia_less_silica_eV": 0.53, "slab_gap_eV": 3.539, "highest_filled_state_shares": {"O": 0.95, "Si": 0.0, "Hf": 0.05, "Pr": 0.0, "Sr": 0.0}, "lowest_empty_state_shares": {"O": 0.64, "Si": 0.21, "Hf": 0.03, "Pr": 0.09, "Sr": 0.02}, "threshold_shift_V": -1.414, "largest_force_left_eV_per_angstrom": 1.099, "dopants": {"Pr": {"effective_coordination_number": 4.9, "oxygen_bond_angstrom": 2.38, "share_of_its_oxygens_on_Si": 0.35, "share_of_its_oxygens_on_Hf": 0.65}, "Sr": {"effective_coordination_number": 6.03, "oxygen_bond_angstrom": 2.566, "share_of_its_oxygens_on_Si": 0.64, "share_of_its_oxygens_on_Hf": 0.43}}, "Si_O_Si_bridges": 43, "oxygens_on_one_Si": 10, "O_O_bonds": 0}, "structure_from_the_learned_potentials": {"cell_angstrom": [10.5, 10.5, 29.0], "elements": "O Si O O O O Si O O O Si O O Si O O Si Si Si O O Si O O O Si Si O Si O O O Si O O Si Si O O Si O Si O Si O O O O Si Si O O Si O O Si O O Si O O O O O O O Si O O O Si O O O Hf O O O O O Hf O O Hf O O Hf O O O Hf O O O Hf O O O Hf O Hf O O O O O O O O O O O Hf O O Hf Hf Hf O O Hf O O Hf Hf Hf Hf Hf Hf Hf O O O Hf Hf Hf O O O O O O Hf O O O O Pr Pr Pr O O O O Pr O Pr O O Sr Sr O Pr", "tags": "0100100010110011011101001011001101001001100010000001001000010111011011111122122211121122122121122121112221121222221121222221212221111111211112121111111111111111111", "positions_angstrom": [[7.891, 5.193, 6.318], [8.423, 1.569, 11.397], [6.822, 0.282, 8.048], [1.609, 0.13, 7.999], [2.265, 1.294, 10.083], [0.536, 1.276, 5.877], [8.693, 3.921, 6.982], [8.406, 7.182, 8.02], [3.409, 9.24, 12.031], [0.491, 7.145, 7.912], [8.382, 5.071, 9.91], [7.932, 1.838, 9.81], [2.058, 3.404, 5.368], [9.74, 7.282, 8.958], [9.579, 6.193, 10.122], [6.368, 7.02, 12.066], [4.563, 2.6, 8.257], [2.223, 8.472, 11.194], [2.153, 5.442, 11.509], [6.971, 5.893, 9.729], [5.439, 8.671, 7.751], [10.134, 10.045, 10.425], [3.94, 5.146, 5.23], [1.858, 6.798, 5.639], [2.428, 5.568, 9.863], [4.308, 0.776, 5.928], [6.204, 7.126, 10.46], [0.93, 9.487, 11.274], [6.03, 9.64, 8.902], [7.02, 7.79, 5.845], [4.69, 6.821, 10.006], [7.087, 1.749, 12.312], [7.302, 1.797, 8.314], [9.748, 8.803, 9.489], [4.41, 7.724, 5.484], [0.564, 7.515, 6.316], [6.622, 6.465, 13.616], [9.622, 7.086, 5.688], [4.414, 2.258, 5.18], [3.855, 1.073, 10.394], [8.887, 10.448, 11.372], [1.221, 1.483, 8.801], [6.127, 2.892, 8.355], [3.434, 6.524, 5.966], [3.379, 4.575, 12.149], [3.928, 3.719, 7.302], [5.436, 10.142, 5.571], [4.317, 1.161, 7.52], [8.194, 6.815, 6.439], [3.628, 3.622, 5.713], [8.135, 2.38, 7.03], [0.784, 4.711, 11.884], [0.884, 2.815, 6.298], [3.536, 6.479, 7.575], [10.379, 0.959, 9.555], [1.424, 10.497, 6.377], [8.848, 4.271, 8.543], [2.868, 0.084, 5.64], [5.616, 8.594, 6.135], [8.058, 4.252, 11.238], [0.703, 9.109, 6.058], [6.213, 4.896, 13.636], [3.98, 1.244, 12.013], [4.837, 10.448, 9.786], [10.112, 3.799, 6.209], [4.276, 2.569, 9.851], [3.3, 6.744, 9.167], [1.507, 2.741, 7.814], [6.686, 8.622, 9.979], [5.91, 7.43, 14.699], [3.554, 10.498, 13.077], [2.593, 8.17, 9.636], [9.928, 3.331, 19.644], [8.648, 2.599, 15.025], [10.076, 0.617, 22.291], [8.328, 10.001, 22.004], [6.661, 8.109, 19.104], [6.576, 9.679, 23.816], [8.327, 7.277, 21.812], [8.324, 2.028, 21.805], [8.93, 6.797, 15.904], [4.525, 1.041, 18.145], [0.286, 10.145, 16.364], [4.825, 8.532, 23.393], [1.115, 8.769, 18.725], [9.726, 2.275, 12.046], [1.325, 8.533, 23.397], [1.325, 4.755, 22.007], [6.028, 1.988, 15.82], [4.825, 10.002, 22.002], [8.325, 3.279, 23.391], [6.484, 0.85, 20.135], [8.326, 4.752, 22.004], [10.222, 6.015, 20.222], [6.15, 9.901, 18.648], [3.077, 1.986, 23.76], [3.08, 7.238, 23.769], [1.413, 5.61, 17.817], [6.576, 5.866, 22.296], [3.0, 0.836, 20.214], [9.635, 9.232, 17.715], [1.483, 1.364, 18.153], [4.823, 4.754, 22.005], [6.572, 7.238, 23.764], [6.575, 1.987, 23.758], [3.085, 6.307, 20.105], [5.842, 9.722, 16.641], [4.822, 7.279, 21.809], [8.664, 8.77, 15.93], [4.823, 2.028, 21.804], [10.072, 1.985, 23.763], [1.325, 10.003, 22.004], [3.075, 0.617, 22.29], [1.322, 7.281, 21.814], [8.199, 10.383, 18.456], [8.523, 1.748, 19.555], [8.327, 8.531, 23.395], [4.284, 1.04, 16.086], [3.074, 9.679, 23.817], [1.322, 2.03, 21.807], [4.824, 3.279, 23.39], [10.077, 9.678, 23.82], [10.073, 7.236, 23.773], [1.289, 6.788, 19.376], [10.075, 5.869, 22.298], [1.271, 2.459, 19.807], [1.324, 3.281, 23.393], [6.577, 0.616, 22.289], [3.074, 5.869, 22.297], [7.512, 3.108, 16.595], [10.172, 0.808, 20.166], [3.12, 3.359, 19.565], [8.035, 5.081, 16.686], [4.638, 8.099, 16.123], [4.951, 7.063, 19.559], [4.804, 2.356, 19.674], [6.575, 4.427, 23.818], [6.314, 5.716, 20.173], [4.62, 6.766, 17.535], [8.939, 2.192, 17.578], [3.151, 9.745, 16.568], [10.075, 4.426, 23.82], [2.628, 10.173, 18.586], [3.073, 4.427, 23.82], [8.222, 6.476, 13.96], [2.117, 0.313, 13.722], [4.234, 9.038, 19.155], [8.323, 5.429, 19.188], [1.326, 8.76, 14.869], [5.725, 3.697, 11.848], [2.003, 7.064, 11.977], [6.636, 3.078, 18.726], [2.958, 2.408, 15.833], [3.022, 7.354, 15.185], [0.407, 1.986, 16.134], [9.429, 7.251, 17.89], [9.384, 4.261, 13.352], [0.258, 6.65, 15.267], [0.769, 3.744, 14.663], [7.246, 0.196, 14.557], [1.689, 2.582, 12.604], [4.679, 10.429, 14.22], [2.249, 5.183, 15.874]]}, "structure_after_r2SCAN": {"cell_angstrom": [10.5, 10.5, 29.0], "elements": "O Si O O O O Si O O O Si O O Si O O Si Si Si O O Si O O O Si Si O Si O O O Si O O Si Si O O Si O Si O Si O O O O Si Si O O Si O O Si O O Si O O O O O O O Si O O O Si O O O Hf O O O O O Hf O O Hf O O Hf O O O Hf O O O Hf O O O Hf O Hf O O O O O O O O O O O Hf O O Hf Hf Hf O O Hf O O Hf Hf Hf Hf Hf Hf Hf O O O Hf Hf Hf O O O O O O Hf O O O O Pr Pr Pr O O O O Pr O Pr O O Sr Sr O Pr", "tags": "0100100010110011011101001011001101001001100010000001001000010111011011111122122211121122122121122121112221121222221121222221212221111111211112121111111111111111111", "positions_angstrom": [[7.891, 5.193, 6.318], [8.422, 1.595, 11.378], [6.822, 0.282, 8.048], [1.609, 0.13, 7.999], [2.286, 1.279, 10.053], [0.536, 1.276, 5.877], [8.693, 3.921, 6.982], [8.406, 7.182, 8.02], [3.426, 9.214, 11.777], [0.491, 7.145, 7.912], [8.223, 5.08, 9.852], [7.978, 1.827, 9.783], [2.058, 3.404, 5.368], [9.74, 7.282, 8.958], [9.469, 6.186, 10.13], [6.232, 6.932, 11.993], [4.563, 2.6, 8.257], [2.195, 8.386, 11.1], [2.344, 5.355, 11.377], [6.88, 5.954, 9.576], [5.439, 8.671, 7.751], [10.142, 10.026, 10.423], [3.94, 5.146, 5.23], [1.858, 6.798, 5.639], [2.626, 5.456, 9.765], [4.308, 0.776, 5.928], [6.166, 7.147, 10.402], [0.878, 9.345, 11.269], [6.03, 9.64, 8.902], [7.02, 7.79, 5.845], [4.649, 7.05, 9.946], [7.054, 1.597, 12.245], [7.302, 1.797, 8.314], [9.71, 8.81, 9.464], [4.41, 7.724, 5.484], [0.564, 7.515, 6.316], [6.525, 6.673, 13.589], [9.622, 7.086, 5.688], [4.414, 2.258, 5.18], [3.879, 1.111, 10.342], [8.963, 10.484, 11.424], [1.221, 1.483, 8.801], [6.127, 2.892, 8.355], [3.434, 6.524, 5.966], [3.536, 4.576, 12.156], [3.928, 3.719, 7.302], [5.436, 10.142, 5.571], [4.317, 1.161, 7.52], [8.194, 6.815, 6.439], [3.628, 3.622, 5.713], [8.135, 2.38, 7.03], [0.969, 4.599, 11.592], [0.884, 2.815, 6.298], [3.536, 6.479, 7.575], [10.398, 0.935, 9.564], [1.424, 10.497, 6.377], [8.848, 4.271, 8.543], [2.868, 0.084, 5.64], [5.616, 8.594, 6.135], [7.822, 4.319, 11.209], [0.703, 9.109, 6.058], [6.008, 5.195, 14.042], [4.017, 1.24, 11.956], [4.848, 10.465, 9.753], [10.112, 3.799, 6.209], [4.276, 2.608, 9.843], [3.301, 6.764, 9.127], [1.507, 2.741, 7.814], [6.715, 8.646, 9.986], [5.934, 7.851, 14.495], [3.46, 10.436, 12.845], [2.435, 8.109, 9.519], [9.691, 3.759, 18.792], [8.396, 3.638, 14.611], [9.798, 1.171, 21.763], [8.051, 10.554, 21.476], [6.403, 8.553, 18.616], [6.299, 10.232, 23.288], [8.049, 7.831, 21.284], [8.046, 2.581, 21.277], [8.935, 7.129, 15.593], [4.264, 1.568, 17.617], [-0.101, 10.931, 15.972], [4.548, 9.085, 22.866], [0.91, 9.327, 18.177], [9.613, 2.435, 12.045], [1.047, 9.087, 22.869], [1.047, 5.308, 21.479], [5.845, 2.386, 14.893], [4.547, 10.556, 21.474], [8.047, 3.832, 22.863], [6.249, 1.477, 19.579], [8.048, 5.306, 21.477], [9.994, 6.427, 19.728], [5.906, 10.363, 18.252], [2.799, 2.54, 23.233], [2.802, 7.791, 23.241], [1.155, 6.116, 17.334], [6.298, 6.42, 21.768], [2.696, 1.432, 19.702], [9.477, 9.767, 17.339], [1.356, 1.981, 17.612], [4.545, 5.307, 21.478], [6.294, 7.792, 23.236], [6.297, 2.54, 23.231], [2.777, 6.845, 19.599], [5.67, 10.194, 16.272], [4.544, 7.832, 21.281], [8.767, 9.103, 15.442], [4.545, 2.581, 21.277], [9.794, 2.539, 23.236], [1.047, 10.556, 21.476], [2.797, 1.171, 21.762], [1.044, 7.834, 21.287], [7.976, 10.767, 18.074], [8.282, 2.186, 19.013], [8.049, 9.084, 22.867], [4.188, 1.418, 15.606], [2.796, 10.233, 23.289], [1.044, 2.584, 21.279], [4.546, 3.832, 22.863], [9.799, 10.231, 23.292], [9.795, 7.789, 23.245], [0.982, 7.304, 18.863], [9.797, 6.422, 21.771], [1.113, 3.022, 19.276], [1.046, 3.834, 22.865], [6.299, 1.169, 21.761], [2.796, 6.422, 21.77], [6.952, 3.816, 15.936], [9.914, 1.295, 19.594], [2.854, 3.959, 19.007], [7.787, 5.667, 16.424], [4.407, 8.597, 15.644], [4.637, 7.555, 19.056], [4.556, 2.97, 19.112], [6.297, 4.98, 23.291], [5.978, 6.23, 19.683], [4.246, 7.229, 17.043], [8.123, 2.593, 16.975], [2.906, 10.209, 16.132], [9.797, 4.979, 23.293], [2.425, 10.749, 18.095], [2.796, 4.98, 23.293], [8.149, 6.674, 13.729], [1.998, 0.311, 13.334], [3.996, 9.592, 18.747], [8.011, 5.976, 18.752], [0.997, 9.293, 14.689], [5.703, 3.534, 12.489], [2.092, 6.954, 11.856], [5.988, 3.814, 18.02], [3.077, 2.75, 14.964], [2.853, 7.886, 14.67], [-0.226, 2.76, 16.026], [9.315, 7.765, 17.543], [9.518, 4.729, 12.927], [0.202, 7.003, 14.793], [0.717, 4.147, 14.466], [7.069, 0.068, 14.203], [1.741, 2.659, 12.712], [4.526, 10.354, 14.034], [2.181, 5.731, 15.433]]}, "notes_on_the_results": {"known_limit": "Where our DFT code holds a lanthanide's 4f shell in the core, it uses pslibrary's PAW files with an added f projector. That projector was set by agreement with VASP, so a repeat in VASP isn't wholly independent. "}, "run_times": ["melt and quench of 2 cells with the learned potential PET-MAD, 64 runs (163 atoms): 2,326 to 5,967 s each on 4 vCPUs (AMD EPYC, Intel Xeon).", "r²SCAN relaxation in our DFT code, 128 runs (163 atoms): 181 to 1,067 s each on 16 vCPUs (AMD EPYC, Intel Xeon).", "HSE06 single point in our DFT code, 4 runs (163 atoms): 485 to 1,467 s each on 16 vCPUs (AMD EPYC, Intel Xeon)."]}